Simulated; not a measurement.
{"formula": "ScTaAl2", "space_group": "P4/mmm", "property": "Bader charges", "method": {"name": "r²SCAN, with Bader's analysis of the density", "program": "our DFT code", "known_error": "In our tests on over 100 crystals, our DFT code's and VASP's mean charges of an element differed by 0.01 e in the median, and by about 0.3 e at most, in perchlorates, where our DFT code's match a calculation with all the electrons."}, "notes": ["A Bader charge is not an oxidation state: in a salt it's usually smaller, and in an alloy it also counts how the atoms share the space.", "Our own script averages the atoms' charges, and gives any maximum of the density on a bond between two like atoms of a non-metal or metalloid to those atoms.", "Electrons between the atoms, as in an electride, count as an atom's unless the density has a maximum there.", "The values leave out spin–orbit coupling.", "The remaining notes are on the crystal's structure and ground state.", "r²SCAN can give a metal moments that are too large, or that the real one lacks, and can choose the wrong order."], "caution": "The crystal's structure or ground state is in some doubt; see the notes after the results.", "structure": {"cell": {"a": 2.889, "c": 8.499}, "sites": [["Sc", "1a", 0, 0, 0], ["Ta", "1b", 0, 0, 0.5], ["Al", "2h", 0.5, 0.5, 0.2618]], "relaxed_in": "r²SCAN", "starting_structure": "a calculated one from the Alexandria database"}, "values": {"mean_charges_e": {"Sc": 1.15, "Ta": -0.28, "Al": -0.43}, "mean_basin_volumes_Å3": {"Sc": 12.8, "Ta": 20.5, "Al": 18.9}}, "ground_state": {"method": "r²SCAN", "program": "our DFT code", "energy_above_hull_meV_per_atom": 73, "magnetic_order": "antiferromagnetic", "kind_of_order_is_decided_in_this_method": false}, "notes_on_the_results": {"notes": ["The remaining notes are on the crystal's structure and ground state.", "The magnetic order is undecided, since the lowest states are too close to rank with confidence."]}, "run_times": {"this_property": ["Our DFT code, r²SCAN single point with Bader charges (8 atoms, 1,536 k-points, spin-polarised): 32 s on 16 vCPUs (AMD EPYC)."]}}